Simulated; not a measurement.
{"material": "amorphous Hf₄₁La₃₇Sc₂₂ oxide", "nominal_atomic_percent": {"Hf": 15.16, "La": 13.68, "O": 63.03, "Sc": 8.13}, "how_its_cells_were_made": "The learned potential PET-MAD-S 1.6 cooled 6 melts of about 100 atoms (starting temperature 4300 to 4500 K) at 95 to 99 K/ps, with its pressure corrected to DFT's, to 45% of their starting temperature, and then to 300 K in a few ps. VASP, in r²SCAN+rVV10 without spin, then relaxed each glass's atoms and volume at 0 K. Springs kept the hot anions from pairing. So fast a quench leaves more disorder than a real glass has, and the composition may really crystallise or unmix.", "cell": "Number 2 of 6. One cell's values scatter about the glass's.", "atoms_in_the_cell": {"Hf": 15, "La": 14, "O": 63, "Sc": 8}, "structure": {"method": "A learned potential's quench, last relaxed in r²SCAN+rVV10 by our DFT code.", "cubic_cell_side_angstrom": 11.165, "positions_angstrom": {"Hf": [[0.25, 10.26, 0.63], [9.6, 8.23, 10.05], [5.54, 10.21, 4.15], [9.87, 4.31, 2.86], [4.76, 2.42, 9.49], [5.42, 2.65, 6.3], [4.66, 8.12, 9.3], [7.4, 6.75, 4.31], [1.52, 8.65, 9.05], [7.06, 8.75, 7.01], [10.4, 4.8, 10.25], [4.35, 10.86, 7.31], [4.71, 4.83, 2.83], [8.63, 9.14, 2.4], [2.45, 9.91, 3.63]], "La": [[3.52, 11.03, 0.46], [1.26, 1.38, 9.29], [7.19, 10.62, 10.26], [2.34, 4.94, 8.6], [1.44, 5.16, 4.74], [7.08, 5.51, 0.4], [10.76, 8.72, 5.12], [1.81, 3.31, 1.28], [6.41, 5.37, 8.02], [6.39, 1.83, 1.93], [9.79, 5.27, 6.85], [3.96, 7.49, 5.47], [0.63, 1.83, 5.83], [1.41, 7.08, 1.56]], "O": [[10.43, 3.89, 4.93], [6.41, 8.49, 4.93], [8.56, 2.34, 2.82], [3.56, 0.76, 8.87], [1.2, 3.11, 7.59], [2.74, 5.33, 2.73], [4.06, 2.85, 2.15], [0.79, 10.98, 4.11], [0.35, 8.22, 10.82], [3.19, 9.22, 7.94], [8.24, 4.93, 4.01], [9.04, 7.86, 3.95], [5.92, 1.49, 8.02], [2.06, 9.55, 1.68], [0.97, 5.21, 0.1], [4.58, 3.81, 7.77], [0.01, 5.72, 2.8], [8.79, 10.57, 3.89], [0.11, 5.61, 8.65], [1.8, 10.22, 10.16], [2.85, 7.24, 9.65], [10.2, 10.48, 10.09], [8.37, 8.98, 0.32], [5.4, 7.47, 7.41], [7.31, 3.53, 6.58], [5.38, 1.15, 11.01], [9.85, 0.21, 1.44], [8.19, 8.91, 8.76], [8.85, 9.65, 6.4], [11.11, 6.64, 5.78], [3.77, 9.95, 5.38], [9.24, 4.27, 0.89], [10.93, 2.82, 10.48], [9.5, 1.52, 5.26], [4.72, 3.6, 4.66], [5.88, 6.66, 9.85], [8.53, 0.75, 7.89], [1.37, 0.89, 0.68], [3.92, 1.32, 6.0], [2.76, 5.89, 6.52], [0.42, 0.09, 7.45], [4.36, 8.77, 3.19], [7.83, 6.79, 6.44], [6.41, 4.05, 2.02], [5.47, 6.08, 4.24], [5.73, 9.77, 8.5], [6.21, 10.55, 6.17], [1.88, 2.81, 4.12], [8.05, 1.63, 10.74], [6.57, 10.15, 2.35], [6.34, 3.69, 9.82], [8.94, 4.1, 8.83], [6.63, 1.53, 4.73], [10.95, 2.66, 2.33], [9.06, 6.38, 10.37], [10.63, 8.94, 2.07], [4.98, 9.15, 11.06], [10.85, 8.53, 8.24], [7.28, 7.42, 2.27], [4.03, 0.21, 3.1], [1.84, 8.12, 4.18], [4.95, 6.29, 1.39], [2.99, 3.09, 10.2]], "Sc": [[8.09, 0.24, 5.81], [7.86, 2.44, 8.84], [8.17, 2.98, 4.77], [5.49, 8.18, 1.67], [10.09, 0.83, 3.32], [9.91, 10.44, 8.07], [9.65, 2.13, 0.68], [3.61, 2.05, 3.99]]}}, "density": {"method": "The volume that VASP's r²SCAN+rVV10 gave after the learned potential's quench.", "known_error": "It was 4% from the measured density (root mean square) in 45 oxide glasses and dense films.", "g_per_cm3": 7.15}, "thermal_conductivity": {"method": "Calculated by the harmonic theory of Allen and Feldman, in r²SCAN+rVV10 without spin, by our plane-wave PAW DFT code. That relaxed the cell's atoms again at its volume, to 0.003 eV/Å, and found its force constants by perturbation theory, at 500 eV and Γ. They were interpolated to 4×4×4 wavevectors, with the long-ranged forces of the Born charges. A mode's diffusivity sums its couplings to the others by the heat flux, and we gave that sum's delta function a Gaussian's standard deviation of 1 meV, which is four spacings of the lower half of the modes. The modes have Bose–Einstein statistics, and the structure is frozen at every temperature. Anharmonicity, the long free paths of sound waves, any electrons' heat and a film's interfaces are left out.", "known_error": "It usually reads low, and it failed its check on films. For about 55 bulk oxide glasses at room temperature, it gave a median 0.8 of the measured value, and 0.65 to 1.1 for eight in ten. About a quarter of those were measured as diffusivities, which we multiplied by our own heat capacities. For 19 oxide and nitride films the median was 0.8 too, but that range was 0.5 to 1.6, and it predicted the changes between one laboratory's films no better than assuming none. In–Zn and In–Ga–Zn oxides read 0.45 to 0.75, and no oxide of Hf or Zr could be checked. Other temperatures are nearly unchecked, and the cold values can be much lower still, as Si₃N₄'s was at 100 K.", "at_300_k_w_per_m_k": 0.79, "along_x_y_and_z_at_300_k_w_per_m_k": [0.804, 0.765, 0.802], "by_temperature_w_per_m_k": {"100 K": 0.415, "150 K": 0.562, "200 K": 0.667, "250 K": 0.74, "300 K": 0.79, "400 K": 0.85, "500 K": 0.883, "600 K": 0.902}}, "dielectric_response": {"method": "Perturbation theory in r²SCAN+rVV10 by our DFT code, on a shifted 2×2×2 mesh, with the ions' part from the harmonic modes at Γ. One soft mode can dominate that part in a cell.", "known_error": "These weren't themselves checked against measurements. In 356 oxide cells both constants were a median 2% above those of a method in VASP, whose static constant erred by about 25% against measured oxides. That one was 1.6 to 1.8 times too high for five of nine films with much La or Zr, and only 0.4 to 0.6 of the four highest measured constants, those of Nb₂O₅, SrTa₂O₆, LaLuO₃ and a bismuth borate.", "electronic_dielectric_constant": 4.31, "static_dielectric_constant": 23.4, "mean_born_charges_e": {"Hf": 4.84, "La": 4.22, "O": -2.56, "Sc": 3.66}}, "run_times": ["r²SCAN+rVV10 relaxation, perturbation theory with a field and Allen–Feldman sums in our DFT code (100 atoms): 779 s on 16 vCPUs (AMD EPYC)."]}